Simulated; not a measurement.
{"series": "on α-cristobalite SiO₂(101) with 4.9 single silanols per nm²: first a precursor of Mo binds at O–H and loses Cl as HCl; and in this step NH₃ replaces the grafted group's Cl with NH₂, releasing HCl", "what_changes": "the rest of the precursor", "about": "These values are gathered from the members' own records, and the series may have further members that aren't given here. A pair of members is compared in the methods that have both. The methods disagree on it if two put it in opposite orders, each by more than any stated margin, and it's otherwise too close to tell if one is within that margin. Signs are counted likewise. A percentage is null where the mean size is within the margin. Agreement between methods doesn't show that they're right.", "quantities": [{"quantity": "the largest rise on the whole way from the reactants to the products, any desorption included, in eV", "methods_and_checks": ["Plane-wave PAW DFT on slabs in the DFT code, with no zero-point terms. A learned potential proposed the structures, r²SCAN+rVV10 converged them, and any other method is a single point on those. This sort of step missed our check against measurements. Against 4 measured apparent activation energies, of silanes with silica's OH and of water with Al–CH₃, with zero-point terms added, r²SCAN+rVV10 was off by 0.27 eV on average (31% of their mean size), and too low in 2. On the same structures the error was 0.26 eV (30%) in HSE06-D3(BJ), 0.28 eV (33%) in rev-vdW-DF2, 0.48 eV (56%) in RPBE. Of 5 differences over 0.3 eV between those cases, r²SCAN+rVV10 had the right sign in 3, and was off by 0.45 eV (55%) on average. One reference was measured in supercritical CO₂, and one is our slope through two measured rates. No barrier of a metal precursor, or on a nitride, was checked. As a rough test of energies, one molecule's ligand exchanges in r²SCAN+rVV10 released this share of a whole cycle's measured heat, which includes the film's condensation: 72% for Al₂O₃. RPBE has no dispersion term, so can put a state that dispersion binds, as it does a large adsorbed molecule, far too high. The methods' agreement is therefore also counted without it. A value “on a cluster” is a hybrid's on the slab, corrected to the named method on a cluster that is cut from it, and so isn't independent of that hybrid's."], "members": [{"member": "MoCl₅", "r²SCAN+rVV10": 1.87, "CCSD(T) on a cluster": 1.69, "HSE06-D3(BJ)": 1.74, "rev-vdW-DF2": 1.76, "RPBE": 1.14, "ωB97M-V on a cluster": 1.68}, {"member": "MoOCl₄", "note": "No saddle was found.", "r²SCAN+rVV10": 1.8, "HSE06-D3(BJ)": 1.72, "rev-vdW-DF2": 1.65, "RPBE": 1.18, "ωB97M-V": 1.68}], "agreement": {"margin": 0.03, "all methods but CCSD(T) on a cluster and RPBE and ωB97M-V on a cluster": {"on_each_member's_sign": {"agree": 2, "disagree": 0}, "on_each_pair's_order": {"agree": 0, "disagree": 0, "too_close_to_tell": 1}}, "all methods": {"on_each_member's_sign": {"agree": 2, "disagree": 0}, "on_each_pair's_order": {"agree": 0, "disagree": 1}}, "HSE06-D3(BJ) against r²SCAN+rVV10": {"on_each_member's_sign": {"agree": 2, "disagree": 0}, "on_each_pair's_order": {"agree": 0, "disagree": 0, "too_close_to_tell": 1}, "mean_difference": -0.105, "mean_absolute_difference_as_percent_of_the_mean_size": 5.7, "mean_absolute_difference_in_changes_between_members_as_percent_of_their_mean_size": 71.4}, "rev-vdW-DF2 against r²SCAN+rVV10": {"on_each_member's_sign": {"agree": 2, "disagree": 0}, "on_each_pair's_order": {"agree": 1, "disagree": 0}, "mean_difference": -0.13, "mean_absolute_difference_as_percent_of_the_mean_size": 7.1, "mean_absolute_difference_in_changes_between_members_as_percent_of_their_mean_size": 57.1}, "RPBE against r²SCAN+rVV10": {"on_each_member's_sign": {"agree": 2, "disagree": 0}, "on_each_pair's_order": {"agree": 0, "disagree": 1}, "mean_difference": -0.675, "mean_absolute_difference_as_percent_of_the_mean_size": 36.8, "mean_absolute_difference_in_changes_between_members_as_percent_of_their_mean_size": 157.1}}}, {"quantity": "the adsorption energy, in eV", "methods_and_checks": ["Plane-wave PAW DFT on slabs in the DFT code, with no zero-point terms. A learned potential proposed the structures, r²SCAN+rVV10 converged them, and any other method is a single point on those. This sort of step missed our check against measurements. Against 4 measured apparent activation energies, of silanes with silica's OH and of water with Al–CH₃, with zero-point terms added, r²SCAN+rVV10 was off by 0.27 eV on average (31% of their mean size), and too low in 2. On the same structures the error was 0.26 eV (30%) in HSE06-D3(BJ), 0.28 eV (33%) in rev-vdW-DF2, 0.48 eV (56%) in RPBE. Of 5 differences over 0.3 eV between those cases, r²SCAN+rVV10 had the right sign in 3, and was off by 0.45 eV (55%) on average. One reference was measured in supercritical CO₂, and one is our slope through two measured rates. No barrier of a metal precursor, or on a nitride, was checked. As a rough test of energies, one molecule's ligand exchanges in r²SCAN+rVV10 released this share of a whole cycle's measured heat, which includes the film's condensation: 72% for Al₂O₃. RPBE has no dispersion term, so can put a state that dispersion binds, as it does a large adsorbed molecule, far too high. The methods' agreement is therefore also counted without it. A value “on a cluster” is a hybrid's on the slab, corrected to the named method on a cluster that is cut from it, and so isn't independent of that hybrid's."], "members": [{"member": "MoCl₅", "r²SCAN+rVV10": -1.52, "CCSD(T) on a cluster": -1.46, "HSE06-D3(BJ)": -1.42, "rev-vdW-DF2": -1.38, "RPBE": -0.74, "ωB97M-V on a cluster": -1.43}, {"member": "MoOCl₄", "r²SCAN+rVV10": -1.12, "HSE06-D3(BJ)": -1.08, "rev-vdW-DF2": -1.04, "RPBE": -0.7, "ωB97M-V": -1.09}], "agreement": {"margin": 0.03, "all methods but CCSD(T) on a cluster and RPBE and ωB97M-V on a cluster": {"on_each_member's_sign": {"agree": 2, "disagree": 0}, "on_each_pair's_order": {"agree": 1, "disagree": 0}}, "all methods": {"on_each_member's_sign": {"agree": 2, "disagree": 0}, "on_each_pair's_order": {"agree": 1, "disagree": 0}}, "HSE06-D3(BJ) against r²SCAN+rVV10": {"on_each_member's_sign": {"agree": 2, "disagree": 0}, "on_each_pair's_order": {"agree": 1, "disagree": 0}, "mean_difference": 0.07, "mean_absolute_difference_as_percent_of_the_mean_size": 5.3, "mean_absolute_difference_in_changes_between_members_as_percent_of_their_mean_size": 15.0}, "rev-vdW-DF2 against r²SCAN+rVV10": {"on_each_member's_sign": {"agree": 2, "disagree": 0}, "on_each_pair's_order": {"agree": 1, "disagree": 0}, "mean_difference": 0.11, "mean_absolute_difference_as_percent_of_the_mean_size": 8.3, "mean_absolute_difference_in_changes_between_members_as_percent_of_their_mean_size": 15.0}, "RPBE against r²SCAN+rVV10": {"on_each_member's_sign": {"agree": 2, "disagree": 0}, "on_each_pair's_order": {"agree": 1, "disagree": 0}, "mean_difference": 0.6, "mean_absolute_difference_as_percent_of_the_mean_size": 45.5, "mean_absolute_difference_in_changes_between_members_as_percent_of_their_mean_size": 90.0}}}, {"quantity": "the reaction energy, in eV", "methods_and_checks": ["Plane-wave PAW DFT on slabs in the DFT code, with no zero-point terms. A learned potential proposed the structures, r²SCAN+rVV10 converged them, and any other method is a single point on those. This sort of step missed our check against measurements. Against 4 measured apparent activation energies, of silanes with silica's OH and of water with Al–CH₃, with zero-point terms added, r²SCAN+rVV10 was off by 0.27 eV on average (31% of their mean size), and too low in 2. On the same structures the error was 0.26 eV (30%) in HSE06-D3(BJ), 0.28 eV (33%) in rev-vdW-DF2, 0.48 eV (56%) in RPBE. Of 5 differences over 0.3 eV between those cases, r²SCAN+rVV10 had the right sign in 3, and was off by 0.45 eV (55%) on average. One reference was measured in supercritical CO₂, and one is our slope through two measured rates. No barrier of a metal precursor, or on a nitride, was checked. As a rough test of energies, one molecule's ligand exchanges in r²SCAN+rVV10 released this share of a whole cycle's measured heat, which includes the film's condensation: 72% for Al₂O₃. RPBE has no dispersion term, so can put a state that dispersion binds, as it does a large adsorbed molecule, far too high. The methods' agreement is therefore also counted without it. A value “on a cluster” is a hybrid's on the slab, corrected to the named method on a cluster that is cut from it, and so isn't independent of that hybrid's."], "members": [{"member": "MoCl₅", "r²SCAN+rVV10": 0.07, "HSE06-D3(BJ)": 0.03, "rev-vdW-DF2": 0.07, "RPBE": 0.08}, {"member": "MoOCl₄", "r²SCAN+rVV10": 0.27, "HSE06-D3(BJ)": 0.24, "rev-vdW-DF2": 0.24, "RPBE": 0.35, "ωB97M-V": 0.15}], "agreement": {"margin": 0.03, "all methods but RPBE": {"on_each_member's_sign": {"agree": 1, "disagree": 0, "too_close_to_tell": 1}, "on_each_pair's_order": {"agree": 1, "disagree": 0}}, "all methods": {"on_each_member's_sign": {"agree": 1, "disagree": 0, "too_close_to_tell": 1}, "on_each_pair's_order": {"agree": 1, "disagree": 0}}, "HSE06-D3(BJ) against r²SCAN+rVV10": {"on_each_member's_sign": {"agree": 1, "disagree": 0, "too_close_to_tell": 1}, "on_each_pair's_order": {"agree": 1, "disagree": 0}, "mean_difference": -0.035, "mean_absolute_difference_as_percent_of_the_mean_size": 20.6, "mean_absolute_difference_in_changes_between_members_as_percent_of_their_mean_size": 5.0}, "rev-vdW-DF2 against r²SCAN+rVV10": {"on_each_member's_sign": {"agree": 2, "disagree": 0}, "on_each_pair's_order": {"agree": 1, "disagree": 0}, "mean_difference": -0.015, "mean_absolute_difference_as_percent_of_the_mean_size": 8.8, "mean_absolute_difference_in_changes_between_members_as_percent_of_their_mean_size": 15.0}, "RPBE against r²SCAN+rVV10": {"on_each_member's_sign": {"agree": 2, "disagree": 0}, "on_each_pair's_order": {"agree": 1, "disagree": 0}, "mean_difference": 0.045, "mean_absolute_difference_as_percent_of_the_mean_size": 26.5, "mean_absolute_difference_in_changes_between_members_as_percent_of_their_mean_size": 35.0}}}]}